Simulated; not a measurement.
{"formula": "AuRu2O3F6", "space_group": "Cm", "property": "effective masses", "method": {"name": "r²SCAN without spin–orbit coupling or phonons, as the bare bands' conductivity masses, averaged over each edge's carriers at 300 K", "program": "The DFT code and BoltzTraP2 26.3.1", "known_error": "We have no test on magnets, whose masses depend strongly on the functional."}, "notes": ["A carrier's mass is the harmonic mean over directions.", "The distance to the next band is the least at one k-point, among the states within 0.1 eV of the edge.", "A density-of-states mass is that of one band with both spins which would hold as many carriers.", "Spin–orbit coupling on its heavy atoms can change the masses markedly.", "The moments are held in their order, which a real crystal may have lost at 300 K. Another order, even of nearly the same energy, can halve or double a heavy mass.", "Values are capped at 50 mₑ. A heavier mass is only rough, and the interpolation's noise can make it far too light.", "Coordinates of k are in the reciprocal axes of the conventional cell.", "The remaining notes are on the crystal's structure and ground state.", "The magnetic orders were compared without spin–orbit coupling, which is strong on Ru, and can change which is lowest.", "r²SCAN can choose the wrong magnetic order, or give one to a crystal that really has none."], "caution": "Some of these results are doubtful; see the notes after them.", "structure": {"cell": {"a": 9.005, "b": 5.48, "c": 7.48, "beta": 109.15}, "sites": [["Au", "2a", 0, 0, 0], ["Ru", "2a", 0.3281, 0, 0.6588], ["Ru", "2a", 0.5997, 0, 0.4031], ["O", "2a", 0.4209, 0, 0.473], ["O", "4b", 0.1919, 0.25, 0.5664], ["F", "2a", 0.2821, 0, 0.888], ["F", "2a", 0.7653, 0, 0.303], ["F", "4b", 0.4957, 0.2395, 0.7939], ["F", "4b", 0.4966, 0.2423, 0.205]], "relaxed_in": "r²SCAN", "starting_structure": "a calculated one from the Alexandria database"}, "values": {"electron_mass_mₑ": 1.2, "electron_masses_by_direction_mₑ": {"along b": 0.85, "at 17° from the normal to the ab plane": 0.88, "at 17° from a": 9.5}, "electron_density_of_states_mass_mₑ": 1.1, "effective_density_of_conduction_states_at_300_K_per_cm3": 3e+19, "conduction_bottom_at": "Γ", "distance_to_the_next_conduction_band_of_its_spin_eV": 0.56, "distance_to_the_conduction_bottom_of_the_other_spin_eV": 0.45, "hole_mass_mₑ": 2.3, "hole_masses_by_direction_mₑ": {"along a": 1.2, "along b": 2.2, "normal to the ab plane": "over 50"}, "hole_density_of_states_mass_mₑ": 2.6, "effective_density_of_valence_states_at_300_K_per_cm3": 1e+20, "valence_top_at": "zone-boundary point k = (1, 0, −0.5)", "distance_to_the_next_valence_band_of_its_spin_eV": 0.3, "distance_to_the_valence_top_of_the_other_spin_eV": 0.11}, "ground_state": {"method": "r²SCAN", "program": "dft", "energy_above_hull_meV_per_atom": 56, "magnetic_order": "ferrimagnetic"}, "notes_on_the_results": {"notes": ["Holes, whose edge lies at the zone-boundary point k = (1, 0, −0.5): 1.20 mₑ along a, 2.19 along b and 64 normal to the ab plane, with a harmonic mean of 2.30. Their density-of-states mass, that of one band with both spins which would hold as many carriers as all their valleys do, is 2.55 mₑ. At the edge's own wavevector, the next band of its spin lies 0.37 eV lower. Among the states within 0.1 eV of the edge, that vertical distance falls to about 0.30 eV. The other spin's edge lies about 0.11 eV lower.", "The gap of these bands, 0.49 eV, is well under HSE06's, 1.89, so their edges may be other states than the real ones, or have other shapes.", "The remaining notes are on the crystal's structure and ground state.", "The crystal's relaxation began in space group C2/m with 12 atoms in the primitive cell, and didn't keep that symmetry.", "Without a U, the gap in r²SCAN of a compound with moments on an open d shell can be several times too narrow."]}, "run_times": {"this_property": ["r²SCAN single point with band energies, 6 runs (12 atoms, 240 k-points, spin-polarised): from 16 s (bands at 1 k-point) to 49 s (bands at 320 k-points) on 16 vCPUs (AMD EPYC), summing to 3.5 min.", "BoltzTraP2, band interpolation and Boltzmann transport (12 atoms, 6 bands, 614 irreducible k-points): 10 s on 4 vCPUs (AMD EPYC).", "Together these used 56 vCPU-minutes."]}}